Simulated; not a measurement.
{"formula": "Co3Ni12Ga", "space_group": "P4/mmm", "property": "electric field gradients and quadrupole couplings", "method": {"name": "r²SCAN", "program": "our DFT code", "known_error": "In our tests on 74 crystals, none a known magnet or with a U, 83 quadrupole couplings lay typically 10% from the measured ones, but small ones can be far off, and in four salts with nearly degenerate d orbitals Fe's Mössbauer splittings were mostly 1.6 to 3 times too large."}, "notes": ["The gradients are for atoms at rest. Vzz is the tensor's principal value of largest size. A coupling is the size of eQVzz/h, for the isotope's tabulated quadrupole moment Q (Stone, IAEA, INDC(NDS)-0833, 2021). A site's number counts its element's sites in the structure's order.", "The gradients are those of the magnetic state, whose order, uneven filling of the orbitals or slight distortion can give a site a gradient or an asymmetry that the structure's symmetry forbids. Where it makes a site's atoms differ, the largest is given. An NQR line leaves out the hyperfine field of that order, which would split it.", "The remaining notes are on the crystal's structure and ground state.", "r²SCAN puts the magnetic metals Cr, Fe and Co too low in energy beside many of their compounds, so one that has been made can seem unstable, most of all where that element is among its competing phases.", "r²SCAN can give a metal moments that are too large, or that the real one lacks, and can choose the wrong order."], "caution": "Some of these results are doubtful; see the notes after them.", "structure": {"cell": {"a": 3.492, "c": 14.092}, "sites": [["Co", "1a", 0, 0, 0], ["Co", "2g", 0, 0, 0.2485], ["Ni", "1c", 0.5, 0.5, 0], ["Ni", "1d", 0.5, 0.5, 0.5], ["Ni", "2h", 0.5, 0.5, 0.2486], ["Ni", "4i", 0, 0.5, 0.1241], ["Ni", "4i", 0, 0.5, 0.3716], ["Ga", "1b", 0, 0, 0.5]], "relaxed_in": "r²SCAN", "starting_structure": "a calculated one from the Alexandria database"}, "values": {"sites": {"Co1": {"Vzz_1e21_V_per_m2": -5.24, "asymmetry": 0.0, "isotope": "59Co", "quadrupole_coupling_size_MHz": 53.2, "highest_NQR_line_MHz": 11.4}, "Co2": {"Vzz_1e21_V_per_m2": -4.95, "asymmetry": 0.0, "isotope": "59Co", "quadrupole_coupling_size_MHz": 50.3, "highest_NQR_line_MHz": 10.8}, "Ni1": {"Vzz_1e21_V_per_m2": -0.25, "asymmetry": 0.0, "isotope": "61Ni", "quadrupole_coupling_size_MHz": 0.977, "highest_NQR_line_MHz": 0.488}, "Ni2": {"Vzz_1e21_V_per_m2": -1.18, "asymmetry": 0.0, "isotope": "61Ni", "quadrupole_coupling_size_MHz": 4.63, "highest_NQR_line_MHz": 2.32}, "Ni3": {"Vzz_1e21_V_per_m2": -0.7, "asymmetry": 0.0, "isotope": "61Ni", "quadrupole_coupling_size_MHz": 2.76, "highest_NQR_line_MHz": 1.38}, "Ni4": {"Vzz_1e21_V_per_m2": -1.29, "asymmetry": 0.74, "isotope": "61Ni", "quadrupole_coupling_size_MHz": 5.07, "highest_NQR_line_MHz": 2.76}, "Ni5": {"Vzz_1e21_V_per_m2": 0.7, "asymmetry": 0.5, "isotope": "61Ni", "quadrupole_coupling_size_MHz": 2.73, "highest_NQR_line_MHz": 1.42}, "Ga": {"Vzz_1e21_V_per_m2": -0.11, "asymmetry": 0.0, "Vzz_axis": "along c", "isotope": "69Ga", "quadrupole_coupling_size_MHz": 0.435, "highest_NQR_line_MHz": 0.217}}}, "ground_state": {"method": "r²SCAN", "program": "our DFT code", "energy_above_hull_meV_per_atom": 21, "magnetic_order": "ferromagnetic", "kind_of_order_is_decided_in_this_method": false}, "notes_on_the_results": {"notes": ["At Ga, a coarser mesh of k-points changes the gradient by 30%.", "By Löwdin's projections, Ga's p orbital along the axis of Vzz holds 0.96 electrons, and the two across it 0.89 each on average. These counts move charge from anions to cations, so they compare only between sites with like neighbours, and to about 0.03 electron. In our tests an imbalance of under 0.2 electron followed the gradient poorly.", "The gradient at Ni1, Ni2, Ni3, Ni4 and Ni5 is less sure than the known error says. In our repeats of gradients over 0.3 × 10²¹ V/m² that passed our other checks, our DFT code's and VASP's sizes differed by over a quarter at 17 of 48 sites of Ni and 12 of 44 of Ir, against 4% of all others.", "At Co1, Co2, Ni1, Ni2, Ni3, Ni4 and Ni5, a coarser mesh of k-points may change the gradient by up to a quarter, or by 0.04 × 10²¹ V/m² where it is small.", "The remaining notes are on the crystal's structure and ground state.", "The magnetic order is undecided, since the lowest states are too close to rank with confidence."]}, "run_times": {"this_property": ["Our DFT code, r²SCAN single point with electric field gradients, 2 runs (16 atoms, spin-polarised): 43 s (512 k-points) and 72 s (1,014 k-points) on 16 vCPUs (AMD EPYC).", "Our DFT code, r²SCAN single point (16 atoms, 1,568 k-points, spin-polarised): 1.8 min on 16 vCPUs (AMD EPYC).", "Together these used 59 vCPU-minutes."]}}